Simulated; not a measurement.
{"formula": "MgPd3", "space_group": "Pm-3m", "property": "orbital make-up of the electronic states", "method": {"name": "r²SCAN, with Löwdin's projections of the states", "program": "our DFT code", "known_error": "In our tests on 61 crystals, our DFT code and VASP agreed within 0.05 eV on a centre and 1 point on a share nine times in ten, but another choice of orbitals often changes a share by 10 to 60% of itself, and typically moves a centre by 0.1 eV, or by 0.3 for an early metal's d and 0.7 for a metal's p."}, "notes": ["Our DFT code projects the states on free atoms' orbitals, made orthogonal by Löwdin's method, and our own script averages over energy, so counts and shares are approximate.", "A shell's centre is the mean energy of the middle 80% of its filled states, over all its element's atoms, and its marks are the means around their 10% and 90% points. Its count includes its share of the bonds, so a formally empty shell has one too.", "Energies are from the Fermi level, and states are counted down to −12 eV. A shell may have gaps between its marks, so its centre is a mean and needn't be a level. Weight in a distant band can pull a mark far out, and the centre too.", "Densities of states are of both spins, and are converged to about 5%, except beside narrow peaks and in dips. Those at the Fermi level are averaged over about 0.1 eV, so beside a steep edge they take in its tail.", "The rest of the states lies in shells that aren't named, such as most elements' outer s, or in no orbital, as between the atoms. Most metals' empty p shells aren't projected on, so their neighbours' counts and shares take in part of that weight.", "The remaining notes are on the crystal's structure and ground state.", "A real form can lie above another if it is made at high pressure or temperature. DFT can also misrank two forms, as r²SCAN puts rutile above anatase, and hcp Co above bcc."], "caution": "The crystal's structure or ground state is in some doubt; see the notes after the results.", "values": {"filled_shells": {"Pd 4d": {"electrons_per_atom": 9.5, "centre_eV": -2.58, "lower_mark_eV": -4.3, "upper_mark_eV": -0.8}}, "states_at_the_fermi_level_per_eV_per_atom": 0.91, "mean_states_per_eV_per_atom_in_ranges_from_the_fermi_level": {"−1.5 to 0 eV": 1.31, "−0.3 to 0 eV": 1.03, "0 to 0.3 eV": 0.68, "0 to 1.5 eV": 0.31}, "shares_at_the_fermi_level_percent": {"Pd 4d": 83, "the rest": 17}, "states_at_the_fermi_level_per_eV_per_atom_of_its_element": {"Pd 4d": 1.01}}, "structure": {"cell": {"a": 3.931}, "sites": [["Mg", "1a", 0, 0, 0], ["Pd", "3c", 0, 0.5, 0.5]], "relaxed_in": "r²SCAN", "starting_structure": "a calculated one from the Materials Project"}, "ground_state": {"method": "r²SCAN", "program": "our DFT code", "energy_above_hull_meV_per_atom": 8, "magnetic_order": "none"}, "notes_on_the_results": {"notes": ["Within 1.5 eV of the Fermi level the density of states, per eV and atom and averaged over about 0.1 eV, is highest (2.56) at −1.45 eV. It stays above half of that from −2.12 to −0.83 eV. Within 1.5 eV of the Fermi level it is lowest (0.15) at the upper end of that range.", "The remaining notes are on the crystal's structure and ground state.", "The crystal lies 8 meV per atom above another structure of this formula, one from the Materials Project in space group I4/mmm."]}, "run_times": {"this_property": ["Our DFT code, r²SCAN single point with density of states (4 atoms, 9×9×9 k-mesh, 17×17×17 k-mesh for the density of states): 8 s on 4 vCPUs (AMD EPYC)."]}}